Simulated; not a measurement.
{"property": "XPS core-level shifts at a defect", "host": "silicon", "formula": "Si", "space_group": "Fd-3m", "defect": "B on a site of Si next to an interstitial Na", "symbol": "B_Si–Na_i(0)", "charge": 0, "series": ["Core-level shifts of Na in silicon", "Core-level shifts of B in silicon", "Core-level shifts of the host's atoms around a guest on a site of Si next to an interstitial Na in silicon"], "method": "Every value is calculated by DFT, and not measured, in the plane-wave PAW program VASP 6.6.1. The cell has 216 sites, on a lattice from r²SCAN in our DFT code, with one mean-value k-point, a cutoff of 320 eV, a finer grid for the density than usual and the PAW files B_GW, Na_pv and Si_GW. The start is the lowest state of this charge in an earlier search of many sites, shapes and spins, in r²SCAN and HSE06. Its relaxation is in the meta-GGA r²SCAN, as a closed shell. That state's bonds, charges and core levels are used to choose at most three atoms, within 5.5 Å of the defect. On that structure, r²SCAN, the screened hybrid HSE06 and the GGA PBEsol give each one's binding energy as the difference of two total energies (ΔSCF), without and with a whole core hole. Its electron leaves the cell, the valence electrons relax, and the atoms and the other core electrons are held. The hole has no spin, and there is no spin–orbit coupling. Such an energy holds a constant of the PAW file, so only its shift is given, from a reference in the same supercell. Our own code aligns each cell with the perfect one by its far atoms' core levels, and takes out the potential of a charged defect's images, as Kumagai and Oba's point charges (Phys. Rev. B 89, 195205) in the crystal's calculated static permittivity. The warm-ups start from neutral atoms' density, which in a charged cell draws a harmless warning from VASP's mixer (BRMIX).", "definitions": "A positive shift is to a higher binding energy. It's that between two peaks of one sample, with one Fermi level, in the limit of few defects. A defect that moves the Fermi level also moves all the peaks together, which isn't counted. A charged defect's own potential is counted, with no screening by free carriers or by a nearby defect of the other sign. The initial-state part is from the Kohn–Sham core level in the ground state, and the screening part is the rest, which is negative where the electrons screen the hole better than at the reference. The final state is the one that an SCF with a closed shell reached, and there are no satellites, widths or intensities. Few atoms lie beside a dilute defect, so a shift doesn't show that its peak could be seen. A small v is a vacancy.", "lab_check": "This method missed its lab check, whose mark was a mean miss of 25%. On 36 shifts of a host's atom with one or two known bonds changed, r²SCAN's mean miss was 0.63 eV, or 56% of the measured shifts' mean size (59% in HSE06 and 52% in PBEsol). Of the 34 that were measured at 0.3 eV or more, it gave 33 the right sign and 1 almost no shift, but it gave the smaller shift of Si–H in silicon the wrong sign. All are lines of O, C, Si, Ge or As, so no metal's line was checked, and none was measured at a lone defect in a bulk crystal. They are of the same bond at a surface, at an interface or in a film, where its strain, screening and charge differ. Our shift was too large in 13 of the 14 where our defect was charged (mostly O–H), and too small in 15 of the 22 where it was neutral. On 6 shifts between two forms of a guest, mostly in heavily doped or implanted samples, r²SCAN's mean miss was 2.55 eV (89%), with every sign right. Most of that miss is from two shifts in SiO₂ between forms of opposite charge, which it made about 2.5 times too large.", "known_error": "In our tests in r²SCAN, a cell about twice as large moved 35 shifts at 16 charged defects by a mean 0.02 eV (1.5% of their mean size) and at most 0.08, and 12 shifts at 6 neutral ones by a mean 0.04 eV (6%) and at most 0.15, at a deep defect in silicon. A cutoff of 600 eV with harder PAW files for the light elements moved 20 shifts by a mean 0.01 eV (0.7%). Like atoms' core levels in the perfect cells differ by up to 0.04 eV, and mostly by under 0.01, so a shift of under 0.1 eV means little. Searching 61 defects again, with three times the random moves, found a lower state at 7 of their 183 stable charges (4%).", "notes": ["With one k-point, atoms that should be alike beside a deep defect in silicon can differ in their places and shifts, and the most shifted of them is the one given. ", "In our test on one pair of gas molecules, the frozen core of this PAW file for B made the B 1s shift 7% larger than all-electron ΔSCF's in PySCF.", "In our tests on a few gas molecules, the frozen core of this PAW file for Si made Si 2p shifts about 10% larger than all-electron ΔSCF's in PySCF with bonds to F or Cl, and about 20% with bonds to O."], "lines": [{"line": "Na 1s", "atom": "Na1", "which": "the defect's own Na", "neighbours_in_r²SCAN": "1 B at 2.36 Å and 9 Si at 2.48 to 2.77 Å", "against": "the line of Na_i(+1) in the same crystal", "shift_eV": {"r²SCAN": -0.62, "HSE06": -0.63, "PBEsol": -0.57}, "agreement_between_methods": "The three methods agree on the sign. They span 0.06 eV, or 10% of their mean size.", "parts_in_r²SCAN_eV": {"initial_state": -0.62, "screening": 0.0}, "alignment_and_images_included_in_r²SCAN_eV": -0.24, "reference_sites_in_r²SCAN": [{"neighbours": "10 Si at 2.50 to 2.78 Å"}]}, {"line": "B 1s", "atom": "B2", "which": "the defect's own B", "neighbours_in_r²SCAN": "4 Si at 2.07 to 2.18 Å and 1 Na at 2.36 Å", "against": "the line of B_Si(-1) in the same crystal", "shift_eV": {"r²SCAN": 0.68, "HSE06": 0.71, "PBEsol": 0.65}, "agreement_between_methods": "The three methods agree on the sign. They span 0.06 eV, or 9% of their mean size.", "parts_in_r²SCAN_eV": {"initial_state": 0.74, "screening": -0.06}, "alignment_and_images_included_in_r²SCAN_eV": 0.24, "reference_sites_in_r²SCAN": [{"neighbours": "4 Si at 2.08 Å"}]}, {"line": "Si 2p", "atom": "Si4", "which": "the Si whose bonds the defect changes most, or one of several such, which is on or near a site of its own, 2.2 Å from the nearest part of the defect", "neighbours_in_r²SCAN": "1 B at 2.18 Å, 3 Si at 2.36 to 2.49 Å and 1 Na at 2.67 Å", "against": "the line of Si in the perfect crystal", "shift_eV": {"r²SCAN": 0.07, "HSE06": 0.08, "PBEsol": 0.08}, "agreement_between_methods": "The three methods agree that it's within 0.1 eV of zero. They span 0.01 eV.", "parts_in_r²SCAN_eV": {"initial_state": 0.09, "screening": -0.02}, "alignment_and_images_included_in_r²SCAN_eV": 0.0, "reference_sites_in_r²SCAN": [{"neighbours": "4 Si at 2.36 Å"}]}], "structure_in_r²SCAN": {"shape": "One Na lies between the sites, with 1 B at 2.36 Å and 9 Si at 2.48 to 2.77 Å. One B lies on a 4-fold site of Si, with 4 Si at 2.07 to 2.18 Å and 1 Na at 2.36 Å. Those two atoms are 2.36 Å apart.", "largest_force_eV_per_Å": 0.03, "triplet_above_the_closed_shell_at_this_structure_and_k_point_eV": 1.08, "nearest_and_most_shifted_atoms": {"columns": "atom, x, y and z (Å from the defect's middle), and initial-state shift (eV; B 1s, Na 1s and Si 2p) from its own site in the perfect crystal, or for one of the defect's own atoms from its reference", "rows": ["Na1 0.683 0.683 0.680 -0.62", "B2 -0.682 -0.683 -0.680 +0.74", "Si3 -1.875 -1.875 -1.879 -0.06", "Si4 -1.977 0.557 0.555 +0.09", "Si5 0.557 -1.977 0.556 +0.09", "Si6 0.556 0.555 -1.978 +0.08", "Si7 2.097 -0.781 2.097 +0.24", "Si8 -0.781 2.098 2.097 +0.24", "Si9 2.099 2.099 -0.785 +0.23", "Si10 3.452 0.697 0.693 +0.14", "Si11 0.697 3.452 0.693 +0.14", "Si12 0.695 0.695 3.450 +0.15", "Si13 -3.329 -3.329 -0.671 -0.09", "Si14 -0.668 -3.329 -3.330 -0.09", "Si15 -3.329 -0.668 -3.330 -0.09", "Si16 -0.663 -3.364 2.031 -0.06"]}, "references": {"B_Si(-1)": "One B lies on a 4-fold site of Si, with 4 Si at 2.08 Å.", "Na_i(+1)": "One Na lies between the sites, with 10 Si at 2.50 to 2.78 Å."}, "primitive_cell_Å": ["0.0000 2.7221 -2.7221", "-2.7221 -2.7221 0.0000", "0.0000 2.7221 2.7221"], "supercell_matrix": [[-3, -6, -3], [-3, 0, 3], [-3, 0, -3]], "nearest_image_Å": 16.3}, "run_times": ["r²SCAN relaxation in VASP, with core levels and a triplet's single point, 3 runs (216 to 217 atoms): 602 to 2,257 s each on 16 vCPUs (AMD EPYC, Intel Xeon).", "r²SCAN relaxation of the perfect cell in VASP, with core levels (216 atoms): 389 s on 16 vCPUs (AMD EPYC).", "r²SCAN single point in VASP, and its Bader charges in critic2 (216 atoms): 1,097 s on 16 vCPUs (AMD EPYC).", "r²SCAN single points without a core hole and with each, in VASP, from a semilocal warm-up, 4 runs (216 to 217 atoms): 454 to 1,950 s each on 16 vCPUs (AMD EPYC).", "HSE06 single point without a core hole, in VASP, from a semilocal warm-up, 4 runs (216 to 217 atoms): 643 to 1,406 s each on 16 vCPUs (AMD EPYC, Intel Xeon).", "HSE06 single point with a core hole, in VASP, from a semilocal warm-up, 6 runs (216 to 217 atoms): 1,103 to 1,909 s each on 16 vCPUs (AMD EPYC).", "PBEsol single points without a core hole and with each, in VASP, from a semilocal warm-up, 4 runs (216 to 217 atoms): 262 to 777 s each on 16 vCPUs (AMD EPYC, Intel Xeon).", "PBEsol single point without a core hole, in VASP, from a semilocal warm-up (216 atoms): 176 s on 16 vCPUs (AMD EPYC)."]}